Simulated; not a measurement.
{"formula": "C7H14N4O3", "space_group": "P-1", "property": "refractive index and optical absorption", "method": {"name": "r²SCAN+rVV10 by independent particles, moved to HSE06's gap, without excitons, local fields, phonons or spin–orbit coupling", "program": "dft", "known_error": "In our tests on three crystals of molecules or rare-gas atoms the refractive index was 6 to 9% too high, partly because their relaxed cells are denser than the measured ones."}, "notes": ["Local fields, which are strong in a molecule or a molecular ion, would lower the index most along its bonds, and can halve the birefringence, though they hardly changed a carbonate's.", "The onsets rest on HSE06's gap, which is too narrow in such crystals, and leave out excitons, which lower a real edge and so take back much of that error, or reverse it. In our two tests, that gap lay 0.3 and 0.4 eV above the measured edge of absorption.", "Coordinates of k are in the reciprocal axes of the conventional cell.", "The remaining notes are on the crystal's structure and ground state.", "In a crystal of molecules, the gap in r²SCAN+rVV10 was typically 35 to 45% narrower than by G₀W₀ in our tests."], "structure": {"cell": {"a": 7.887, "b": 8.231, "c": 8.585, "alpha": 103.66, "beta": 105.26, "gamma": 114.08}, "sites": [["C", "2i", 0.0054, 0.2235, 0.1803], ["C", "2i", 0.0475, 0.8412, 0.3614], ["C", "2i", 0.2268, 0.7454, 0.189], ["C", "2i", 0.2219, 0.8901, 0.309], ["C", "2i", 0.3866, 0.7973, 0.1393], ["C", "2i", 0.4101, 0.6624, 0.01], ["C", "2i", 0.4741, 0.8743, 0.6693], ["H", "2i", 0.0535, 0.1164, 0.7097], ["H", "2i", -0.04, 0.6871, 0.3302], ["H", "2i", 0.095, 0.6566, 0.6556], ["H", "2i", 0.1001, 0.9221, 0.501], ["H", "2i", 0.1566, 0.4937, 0.382], ["H", "2i", 0.1082, 0.5963, 0.1371], ["H", "2i", 0.1586, 0.1447, 0.0514], ["H", "2i", 0.2992, 0.382, 0.2102], ["H", "2i", 0.3913, 0.6907, 0.8902], ["H", "2i", 0.344, 0.9741, 0.8239], ["H", "2i", 0.3833, 0.4825, 0.5998], ["H", "2i", 0.404, 0.2973, 0.5472], ["H", "2i", 0.2971, 0.5138, -0.0233], ["H", "2i", 0.4388, 0.3194, 0.936], ["O", "2i", 0.1561, 0.9389, 0.8943], ["O", "2i", 0.3318, 0.7033, 0.6098], ["O", "2i", 0.4382, 0.41, 0.647], ["N", "2i", 0.0227, 0.3692, 0.3073], ["N", "2i", 0.1617, 0.2598, 0.1322], ["N", "2i", 0.3676, 0.075, 0.3785], ["N", "2i", 0.4677, 0.015, 0.7882]], "relaxed_in": "r²SCAN+rVV10", "starting_structure": "a measured one from the Crystallography Open Database"}, "values": {"refractive_index_at_long_wavelengths": 1.68, "electronic_permittivity": 2.84, "refractive_index_at_589_nm": 1.71, "refractive_index_at_589_nm_by_polarisation": {"at 43° from c": 1.49, "at 27° from a": 1.81, "at 44° from b": 1.82}, "birefringence_at_long_wavelengths": 0.3, "birefringence_at_589_nm": 0.325, "abbe_number": 30, "onset_of_direct_absorption_at_1_per_μm_eV": 4.53, "onset_above_band_gap_eV": 0.19, "onset_of_direct_absorption_at_10_per_μm_eV": 4.59, "direct_absorption_at_589_nm_per_μm": 0, "efficiency_of_an_ideal_solar_cell_0.5_μm_thick_by_direct_absorption_percent": 0.0}, "ground_state": {"method": "r²SCAN+rVV10", "program": "dft", "energy_above_hull_meV_per_atom": 80, "magnetic_order": "none"}, "notes_on_the_results": {"notes": ["Every transition is moved up by 0.86 eV, which makes the least direct gap 4.36 eV, as in HSE06. The band gap in HSE06 is 4.34 eV, and without phonons nothing is absorbed between the two.", "The transition across r²SCAN+rVV10's least direct gap, at the zone-boundary point k = (0, 0, 0.5), is forbidden or nearly so: its Kane energy 2|p|²/m is under 0.01 eV. The first transition at that point whose mean Kane energy is 1 eV or more lies 1.69 eV higher.", "Some polarisation reaches 1 per μm at 4.50 eV, and at 5.02 eV all of them do, a spread of 0.51 eV. The first polarisation lies at 40° from a and the last at 47° from a, 76° apart.", "Up to 11 eV, the mean ε₂, smoothed by 0.1 eV, has peaks of 2.2 at 4.8 eV, 2.6 at 6.2 eV, 2.6 at 6.7 eV and 3.1 at 8.0 eV.", "The remaining notes are on the crystal's structure and ground state.", "Its volume ends 8% smaller than in the measured structure from which it began. The calculation leaves out thermal and zero-point expansion."]}, "run_times": {"this_property": ["HSE06 single point with band energies (56 atoms, 18 k-points, bands at 6 k-points): 26 s on 16 vCPUs (AMD EPYC).", "r²SCAN+rVV10 single point with independent-particle optics (56 atoms, 48 k-points, 201 bands, k·p interpolation between the k-points): 53 s on 16 vCPUs (AMD EPYC).", "r²SCAN+rVV10 single point with independent-particle optics (56 atoms, 48 k-points, 1 k-point for the optics, 75 empty bands): 33 s on 16 vCPUs (AMD EPYC).", "Together these used 30 vCPU-minutes."]}}